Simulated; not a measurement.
{"formula": "Y3PdIn2Al3", "space_group": "P-62m", "property": "optical response and colour of a metal", "method": {"name": "r²SCAN", "program": "dft", "known_error": "In our tests on 21 metals, its reflectance near 633 nm missed the measured one by 4 percentage points in the median, but by 19 to 28 in copper, TiN and AuAl₂, and in an earlier test by 38 in VN."}, "notes": ["The spectrum is that of independent particles, without local fields or spin–orbit coupling. The free electrons' damping isn't calculated, but taken as 0.1 eV. The transitions between bands are smeared by 0.1 eV, and their lifetimes, which would smooth peaks and dips, are left out.", "A reflectance is a flat surface's at normal incidence, and the colour is that of its mirror reflection in daylight. They and ε are means over polarisations. The film is free-standing and has that mean ε, and the sunlight is AM1.5G. The sphere is far smaller than the wavelength, and a value for a range is a mean over photon energy. The dip is the lowest clear local minimum from 390 to 750 nm, and its place is only rough.", "The lowest plasmon is taken as the first energy at which ε₁ rises through zero with an ε₂ under 2, or under 5 if that zero is sharp. The strongest peak of energy loss can lie far higher. Over 8 eV ε₁ often grazes zero, so the plasmon can be many eV wide, and another zero could have counted. Its energy hasn't been tested against measurement."], "values": {"unscreened_plasma_energy_of_free_electrons_eV": 2.88, "least_unscreened_plasma_energy_over_polarisations_eV": 2.39, "polarisation_of_plasmon_and_onset": "across c", "lowest_plasmon_eV": 13.56, "interband_onset_eV": null, "reflectance_percent": {"450 nm": 49, "550 nm": 53, "633 nm": 51, "650 nm": 51}, "permittivity_at_633_nm": {"ε1": 3.3, "ε2": 19}, "dip_in_reflectance": {"wavelength_nm": 420, "reflectance_percent": 47}, "interband_ε2": {"0.5 eV": 38, "0.75 eV": 31, "1 eV": 21, "1.25 eV": 23, "1.5 eV": 28, "2 eV": 19, "3 eV": 13, "5 eV": 7.7}, "colour_CIELAB": {"L*": 77, "a*": -2, "b*": 2, "C*": 3}, "sunlight_absorbed_by_an_opaque_piece_percent": 47, "daylight_through_a_10_nm_film_percent": 22, "width_of_hyperbolic_range_eV": 0.0, "absorption_of_a_small_sphere_in_water_um2_per_um3": {"400 to 700 nm": 14, "700 to 1350 nm": 4.7}, "mean_interband_ε2_from_800_to_2500_nm": 27}, "structure": {"cell": {"a": 7.175, "c": 4.424}, "sites": [["Y", "3f", 0.4049, 0, 0], ["Pd", "1a", 0, 0, 0], ["In", "2d", "1/3", "2/3", 0.5], ["Al", "3g", 0.7746, 0, 0.5]], "relaxed_in": "r²SCAN", "starting_structure": "a guess, made by putting other elements into another crystal's structure, and relaxing or resizing it with learned potentials"}, "ground_state": {"method": "r²SCAN", "program": "dft", "energy_above_hull_meV_per_atom": 0, "magnetic_order": "none"}, "notes_on_the_results": {"notes": ["The free electrons' plasma energy is 2.88 eV (3.1 across c and 2.4 along c). The plasmon is given for light polarised across c, where the crystal conducts best. That polarisation's ε₁ first rises through zero at 0.60 eV, but with an ε₂ of 35 that is too damped to count as a plasmon. The lowest zero that is sharp, or has little loss, is the plasmon at 13.56 eV.", "Up to 8 eV, the mean ε₂ of the transitions between bands has a local peak of 29 at 1.5 eV. For light polarised across c, the ε₂ of the transitions between bands is already over 1 at 0.3 eV, the lowest energy that is looked at, so no onset is given. A clear window, in which it stays under 1 just above the plasmon, is looked for only where the plasmon lies under 5 eV.", "The absorption of a small sphere of it in water has no strong, clear peak between 0.5 and 5 eV, but rises to 70 μm² per μm³ by 5 eV. The sphere's plasmon needs ε₁ near −3.5 and a small ε₂.", "From 2.28 eV to 4.09 eV, ε₁ is negative for one polarisation and positive for another, and that is the widest of several such stretches. But to count as hyperbolic it has to be larger in size than ε₂ in both, and no such range is 0.05 eV wide. Within that stretch it comes nearest at 2.76 eV, where ε is −4.3 + 16i across c and 5.0 + 9.8i along c."]}, "run_times": {"this_property": ["r²SCAN single point with independent-particle optics (9 atoms, 360 k-points, 121 bands, k·p interpolation between the k-points): 77 s on 4 vCPUs (AMD EPYC)."]}}